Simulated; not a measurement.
{"formula": "Ag2CrS2F", "space_group": "P-3m1", "property": "band gap", "method": {"name": "HSE06, without phonons or spin–orbit coupling", "program": "dft", "known_error": "In our tests on 44 magnetic insulators of 3d metals, HSE06 missed the measured gap, mostly an edge of absorption, by 0.7 eV on average, and was usually too wide."}, "notes": ["Whether the gap is direct is judged in the zone of the magnetic cell, which is twice as large as the crystal's primitive cell and folds its bands.", "The remaining notes are on the crystal's structure and ground state.", "r²SCAN can choose the wrong magnetic order, or give one to a crystal that really has none."], "caution": "The crystal's structure or ground state is in some doubt; see the notes after the results.", "values": {"band_gap_eV": 1.58, "gap_type": "direct", "least_direct_gap_eV": 1.58}, "structure": {"cell": {"a": 3.542, "c": 9.064}, "sites": [["Ag", "2d", "1/3", "2/3", 0.3431], ["Cr", "1a", 0, 0, 0], ["S", "2d", "1/3", "2/3", 0.8548], ["F", "1b", 0, 0, 0.5]], "relaxed_in": "r²SCAN", "starting_structure": "a calculated one, made by putting other elements into a structure from the Materials Project or the Crystallography Open Database and relaxing it with the learned potential PET-OMat"}, "ground_state": {"method": "r²SCAN", "program": "dft", "energy_above_hull_meV_per_atom": 202, "band_gap_eV": 0.95, "magnetic_order": "antiferromagnetic", "kind_of_order_is_decided_in_this_method": false}, "notes_on_the_results": {"notes": ["The remaining notes are on the crystal's structure and ground state.", "The magnetic order is undecided, since the lowest states are too close to rank with confidence.", "The gap depends on the order: in r²SCAN and on the same k-points, another state, with a net moment of 3.0 μB per formula unit, has a gap that is 0.22 eV narrower."]}, "run_times": {"this_property": ["HSE06 single point with band energies (12 atoms, 36 k-points, bands at 3 k-points, spin-polarised): 26 s on 16 vCPUs (AMD EPYC)."]}}